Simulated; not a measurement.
{"formula": "NdCuW2O8", "space_group": "P-1", "property": "relaxed structure and formation energy", "method": {"name": "r²SCAN", "program": "our DFT code", "known_error": "On compounds of trivalent lanthanides with 4f in the core in our tests, it missed measured volumes by 1.5% and five formation enthalpies by 0.1 eV per atom on average. Its competing phases and elements may have used any of our builds. Put on one zero, their energies agreed within 0.13 meV per atom in nine of ten, but about one magnetic run in fifty ended in another state."}, "notes": ["The values with spin–orbit coupling rest on a further run, with no atom moved. All the others leave it out. In our tests on six compounds, our DFT code and VASP differed by 0.01 eV per atom on average in the coupling's effect on the formation energy.", "The hull is built from a list of measured and predicted phases of these elements, in the same method. Most of those were relaxed by a learned potential and then loosely by DFT, which in a few left the potential's cell as it was.", "A label such as O1 counts that element's sites, in the structure's order.", "The formation energy is relative to double hcp Nd, fcc Cu, bcc W and O₂ molecules.", "The relaxed crystal is itself among the listed phases, one from the Materials Project.", "Nd is calculated as trivalent, with its 4f electrons held in the core, so their moment and levels are left out. Its PAW file is pslibrary's, regenerated with an added f projector that was set by agreement with VASP.", "Holding 4f in the core leaves false steps in formation energy from one lanthanide to the next. In our tests against measurement, and relative to La₂O₃, the sesquioxides in plain r²SCAN are bound too weakly by 0.4 eV for each Pr, 0.25 for Nd and 0.1 for Sm, and too strongly by up to 0.1 for Tb to Er and 0.2 for Tm. Gd's and Lu's, with 4f in the valence, are 0.15 and 0.2 too weak on that scale. The steps are smaller in alloys. The energy above the hull mostly cancels these steps. r²SCAN binds monovalent Cu in oxides too weakly against divalent Cu and the metal, by about 0.1 eV for each Cu atom in our test against measurement. So it makes Cu₂O unstable against CuO and Cu, though the real one is stable. A frozen 4f shell overstates the lanthanides' contraction. In our r²SCAN tests against measured cells, insulators' volumes were typically 2% too large with Pr or Nd and 1 to 2% too small with Dy to Tm, against 0.5% too large with Y, La or Lu.", "r²SCAN puts Cu's and Ag's filled d levels too high, so such a compound's gap is typically 0.8 to 1.5 eV too narrow, and can close.", "Its values with spin–orbit coupling are our DFT code's without it, plus the changes that VASP finds in r²SCAN, since our DFT code can't add it with our PAW files that hold 4f electrons in the core."], "caution": "Some of these results are doubtful; see the notes after them.", "values": {"formation_energy_eV_per_atom": -2.428, "energy_above_hull_meV_per_atom": 35, "band_gap_eV": 1.45, "gap_is_direct": false, "least_direct_gap_eV": 1.63, "density_g_per_cm3": 7.16, "volume_Å3_per_atom": 13.6, "magnetic_order_without_4f_moments": "none", "formation_energy_with_spin_orbit_eV_per_atom": -2.406, "band_gap_with_spin_orbit_eV": 1.41, "least_direct_gap_with_spin_orbit_eV": 1.58, "dimensions_of_bonding": 3, "is_polar": false, "nearest_neighbours_Å": {"W–O": 1.77, "Cu–O": 1.83, "Nd–O": 2.38}, "neighbours": {"Nd": "6 O (2 at 2.38, 2 at 2.39 and 2 at 2.41 Å) [NdO₆ octahedron, angles 78 to 102°]", "Cu": "4 O (2 at 1.83 and 2 at 2.63 Å, the nearest two 180° apart) [CuO₄, flat, with angles of 89, 91 and 180°; 2 more O at 2.89 Å]", "W": "6 O at 1.77 to 2.26 Å [WO₆ octahedron, uneven bonds, angles 72 to 104°]", "O1": "2 W at 1.95 and 2.10 Å (107° apart) and 1 Nd at 2.38 Å", "O2": "1 W at 1.77 Å, 1 Nd at 2.41 Å and 1 Cu at 2.63 Å", "O3": "1 Cu at 1.83 Å and 2 W at 1.87 and 2.26 Å", "O4": "1 W at 1.79 Å and 1 Nd at 2.39 Å"}, "shortest_distances_of_other_pairs_Å": {"W–W": 3.26, "Cu–W": 3.44, "Nd–W": 3.81, "Nd–Cu": 3.91}, "lowest_mixture_of_other_formulas": [{"formula": "Nd2W3O12", "space_group": "C2/c", "share_of_atoms": 0.708, "formation_energy_eV_per_atom": -2.843, "structure_is_from": "the Materials Project"}, {"formula": "WO3", "space_group": "Pbcn", "share_of_atoms": 0.167, "formation_energy_eV_per_atom": -2.313, "structure_is_from": "the Materials Project"}, {"formula": "CuO", "space_group": "C2/c", "share_of_atoms": 0.083, "formation_energy_eV_per_atom": -0.771, "structure_is_from": "the Materials Project"}, {"formula": "Cu", "share_of_atoms": 0.042}], "energy_above_that_mixture_meV_per_atom": 35}, "structure": {"cell": {"a": 4.984, "b": 6.048, "c": 6.256, "alpha": 109.22, "beta": 92.51, "gamma": 111.18}, "sites": [["Nd", "1a", 0, 0, 0], ["Cu", "1f", 0.5, 0, 0.5], ["W", "2i", 0.2435, 0.4772, 0.6652], ["O", "2i", 0.0266, 0.6879, 0.66], ["O", "2i", 0.0126, 0.2579, 0.7756], ["O", "2i", 0.4641, 0.2976, 0.5224], ["O", "2i", 0.5068, 0.2759, 0.0836]], "relaxed_in": "r²SCAN", "before_relaxation": {"source": "a calculated one from the Materials Project", "space_group": "P-1", "cell": {"a": 5.141, "b": 6.103, "c": 6.329, "alpha": 108.34, "beta": 92.28, "gamma": 112.29}, "sites": [["Nd", "1a", 0, 0, 0], ["Cu", "1f", 0.5, 0, 0.5], ["W", "2i", 0.2496, 0.486, 0.6607], ["O", "2i", 0.0223, 0.6871, 0.663], ["O", "2i", 0.0249, 0.2567, 0.7752], ["O", "2i", 0.4703, 0.2997, 0.5256], ["O", "2i", 0.4991, 0.2691, 0.0869]]}}, "notes_on_the_results": {"notes": ["A learned potential took the relaxation's first steps, and DFT finished it. Its relaxation looked for no distortion of lower symmetry, except any that an order of spins or orbitals brings. A separate calculation of its harmonic phonons, in the same method, gave an imaginary mode. That may mean that the crystal would distort at 0 K. These values are for the structure as given.", "Through its 6 O, Nd shares corners with 2 Cu and 8 W. Through its 4 O, Cu shares corners with 2 Nd and 6 W. Through its 6 O, W shares edges with 2 W, and corners with 4 Nd and 3 Cu.", "No other structure of this formula was found to lie lower.", "No moments survive from a start with parallel spins.", "The band gap is indirect, from the zone-boundary point k = (0.5, −0.5, 0) to a point near k = (0.13, −0.51, 0.53). The least direct gap lies at a point near k = (0.19, −0.52, 0.51). Here k is in the reciprocal axes of the conventional cell.", "In VASP's r²SCAN, the gap with spin–orbit coupling is 1.42 eV, against 1.46 eV without it."]}, "run_times": {"relaxation_and_ground_state": ["Our DFT code, r²SCAN single point (12 atoms, 64 k-points, spin-polarised): 19 s on 4 vCPUs (AMD EPYC).", "Our DFT code, r²SCAN single point (12 atoms, 240 k-points): 13 s on 16 vCPUs (AMD EPYC).", "Our DFT code, r²SCAN relaxation (12 atoms, 64 k-points, 8 steps): 14 s on 16 vCPUs (AMD EPYC).", "Our DFT code, r²SCAN single point with band energies (12 atoms, 64 k-points, bands at 239 k-points): 10 s on 16 vCPUs (AMD EPYC).", "Our DFT code, r²SCAN single point with band energies, 2 runs (12 atoms, 64 k-points): 16 s (bands at 30 k-points) and 20 s (bands at 74 k-points) on 4 vCPUs (AMD EPYC)."]}}